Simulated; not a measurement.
{"formula": "FeAl3", "space_group": "P4_2/mnm", "property": "phonon spectrum", "method": {"name": "harmonic phonons by finite displacements in r²SCAN", "program": "The DFT code for the forces and phonopy 4.13 for the interpolation, with our own scripts for the force constants and sums", "known_error": "In our tests of r²SCAN on insulators without moments, the highest optical frequency at Γ, without any longitudinal shift, was typically 1.3% from the measured one (91 crystals) and the entropy at 298 K 1.2% (62), with nine in ten within about 6 and 4%, but one soft polar mode was 30% too low."}, "notes": ["The force constants are from frozen waves at 6 distinct wavevectors, on a superlattice that is at least 12 Å across.", "The sums over the modes are given whether or not the crystal survives to each temperature, and leave out anharmonicity and thermal expansion.", "An instability between the calculated wavevectors could be missed, as could a weak one to a uniform strain.", "The Debye temperature is that of a Debye spectrum with the same mean frequency, and can lie far from the usual one, which rests on the sound waves.", "The dispersion's lines are in the reciprocal axes of the conventional cell, and run from Γ up to the wave that doubles the primitive cell. A point with * is interpolated, which is least sure for the lowest branches, and can make a real mode imaginary. Without the LO–TO splitting, its longitudinal modes may be too low at ζ = 0, and any interpolated point is less sure.", "The remaining notes are on the crystal's structure and ground state.", "r²SCAN puts the magnetic metals Cr, Fe and Co too low in energy beside many of their compounds, so one that has been made can seem unstable, most of all where that element is among its competing phases.", "In an intermetallic compound, boride, carbide or silicide of a transition metal, the gap in r²SCAN can be too wide as well as too narrow."], "caution": "Some of these results are doubtful; see the notes after them.", "values": {"has_imaginary_modes": false, "highest_frequency_cm-1": 475, "optical_frequencies_at_gamma_cm-1": [109, 120, 120, 155, 160, 174, 174, 201, 205, 205, 222, 222, 235, 246, 260, 261, 269, 269, 278, 280, 280, 282, 290, 290, 290, 291, 293, 299, 310, 323, 323, 341, 356, 373, 373, 386, 386, 387, 412, 420, 420, 424, 438, 445, 445], "frequencies_at_zone_boundary_cm-1": {"R": [98, 98, 117, 117, 135, 135, 162, 162, 179, 179, 200, 200, 208, 208, 224, 224, 226, 226, 254, 254, 260, 260, 280, 280, 290, 290, 297, 297, 308, 308, 321, 321, 326, 326, 338, 338, 376, 376, 381, 381, 414, 414, 421, 421, 435, 435, 443, 443], "X": [115, 115, 117, 117, 139, 139, 157, 157, 178, 178, 180, 180, 195, 195, 216, 216, 250, 250, 254, 254, 270, 270, 278, 278, 284, 284, 289, 289, 303, 303, 320, 320, 330, 330, 351, 351, 369, 369, 394, 394, 410, 410, 411, 411, 436, 436, 455, 455], "Z": [117, 117, 126, 126, 133, 133, 144, 144, 153, 153, 176, 176, 223, 223, 250, 250, 251, 251, 271, 271, 274, 274, 289, 289, 291, 291, 294, 294, 301, 301, 308, 308, 313, 313, 316, 316, 373, 373, 376, 376, 422, 422, 427, 427, 437, 437, 443, 443], "M": [117, 117, 125, 125, 129, 129, 162, 162, 184, 184, 190, 190, 205, 205, 239, 239, 247, 247, 248, 248, 261, 261, 261, 261, 275, 275, 287, 287, 312, 312, 316, 316, 339, 339, 344, 344, 374, 374, 396, 396, 399, 399, 406, 406, 422, 422, 475, 475], "A": [125, 125, 125, 125, 133, 133, 155, 155, 186, 186, 193, 193, 198, 198, 218, 218, 220, 220, 246, 246, 255, 255, 276, 276, 289, 289, 299, 299, 312, 312, 315, 315, 342, 342, 354, 354, 377, 377, 389, 389, 393, 393, 420, 420, 423, 423, 459, 459]}, "dispersion_cm-1": {"(ζ, 0, 0)": {"ζ = 0": [0, 0, 0, 109, 120, 120, 155, 160, 174, 174, 201, 205, 205, 222, 222, 235, 246, 260, 261, 269, 269, 278, 280, 280, 282, 290, 290, 290, 291, 293, 299, 310, 323, 323, 341, 356, 373, 373, 386, 386, 387, 412, 420, 420, 424, 438, 445, 445], "ζ = 1/4*": [67, 68, 103, 116, 125, 133, 140, 162, 169, 183, 192, 197, 197, 206, 213, 234, 252, 255, 261, 263, 267, 270, 276, 281, 283, 285, 291, 292, 294, 309, 310, 311, 313, 339, 344, 350, 369, 372, 387, 394, 396, 412, 417, 420, 429, 440, 447, 450], "ζ = 1/2": [115, 115, 117, 117, 139, 139, 157, 157, 178, 178, 180, 180, 195, 195, 216, 216, 250, 250, 254, 254, 270, 270, 278, 278, 284, 284, 289, 289, 303, 303, 320, 320, 330, 330, 351, 351, 369, 369, 394, 394, 410, 410, 411, 411, 436, 436, 455, 455]}, "(ζ, ζ, 0)": {"ζ = 0": [0, 0, 0, 109, 120, 120, 155, 160, 174, 174, 201, 205, 205, 222, 222, 235, 246, 260, 261, 269, 269, 278, 280, 280, 282, 290, 290, 290, 291, 293, 299, 310, 323, 323, 341, 356, 373, 373, 386, 386, 387, 412, 420, 420, 424, 438, 445, 445], "ζ = 1/4*": [79, 90, 117, 133, 135, 140, 147, 151, 172, 176, 192, 194, 194, 205, 219, 231, 236, 261, 262, 264, 267, 271, 273, 274, 278, 278, 287, 298, 300, 306, 307, 321, 321, 339, 347, 348, 369, 374, 389, 394, 400, 410, 415, 417, 422, 437, 456, 460], "ζ = 1/2": [117, 117, 125, 125, 129, 129, 162, 162, 184, 184, 190, 190, 205, 205, 239, 239, 247, 247, 248, 248, 261, 261, 261, 261, 275, 275, 287, 287, 312, 312, 316, 316, 339, 339, 344, 344, 374, 374, 396, 396, 399, 399, 406, 406, 422, 422, 475, 475]}, "(0, 0, ζ)": {"ζ = 0": [0, 0, 0, 109, 120, 120, 155, 160, 174, 174, 201, 205, 205, 222, 222, 235, 246, 260, 261, 269, 269, 278, 280, 280, 282, 290, 290, 290, 291, 293, 299, 310, 323, 323, 341, 356, 373, 373, 386, 386, 387, 412, 420, 420, 424, 438, 445, 445], "ζ = 1/4*": [69, 69, 83, 117, 121, 121, 149, 175, 175, 182, 182, 193, 201, 222, 222, 240, 257, 258, 263, 272, 272, 282, 284, 287, 287, 289, 289, 291, 297, 298, 298, 299, 320, 320, 333, 335, 372, 372, 382, 382, 403, 423, 423, 430, 431, 436, 442, 442], "ζ = 1/2": [117, 117, 126, 126, 133, 133, 144, 144, 153, 153, 176, 176, 223, 223, 250, 250, 251, 251, 271, 271, 274, 274, 289, 289, 291, 291, 294, 294, 301, 301, 308, 308, 313, 313, 316, 316, 373, 373, 376, 376, 422, 422, 427, 427, 437, 437, 443, 443]}}, "density_of_states": {"bin_width_cm-1": 25, "percent_of_modes": [0, 0, 0, 1, 5, 7, 4, 7, 7, 5, 11, 11, 10, 6, 4, 5, 8, 5, 2]}, "mean_frequency_cm-1": 279, "mean_frequency_by_element_cm-1": {"Fe": 274, "Al": 280}, "debye_temperature_of_the_mean_frequency_K": 534, "widest_gap_cm-1": 11, "branch_groups": [{"branches": 36, "range_cm-1": [0, 358], "kinetic_energy_percent": {"Al": 73, "Fe": 27}}, {"branches": 12, "range_cm-1": [369, 475], "kinetic_energy_percent": {"Al": 82, "Fe": 18}}], "zero_point_energy_meV_per_atom": 51.8, "vibrational_free_energy_meV_per_atom": {"50 K": 52, "100 K": 51, "200 K": 41, "298 K": 23, "600 K": -72, "1000 K": -255}, "vibrational_entropy_J_per_K_mol_atoms": {"50 K": 0.8, "100 K": 4.3, "200 K": 13.7, "298 K": 21.5, "600 K": 37.5, "1000 K": 49.9}, "isochoric_heat_capacity_J_per_K_mol_atoms": {"50 K": 2.3, "100 K": 8.9, "200 K": 17.8, "298 K": 21.2, "600 K": 23.9, "1000 K": 24.6}, "isochoric_specific_heat_at_298_K_J_per_g_K": 0.621, "mean_on_site_force_constant_N_per_m": {"Fe": 274, "Al": 142}, "rms_displacement_along_one_axis_at_298_K_Å": {"Fe": 0.057, "Al": 0.082}, "rms_displacement_along_one_axis_at_0_K_Å": {"Fe": 0.036, "Al": 0.052}, "rms_displacement_by_axis_at_298_K_Å": {"Fe": {"c": 0.061, "perpendicular to c": 0.055}, "Al": {"c": 0.088, "perpendicular to c": 0.079}}}, "structure": {"cell": {"a": 6.239, "c": 6.265}, "sites": [["Fe", "4f", 0.1544, 0.1544, 0], ["Al", "4c", 0, 0.5, 0], ["Al", "8j", 0.344, 0.344, 0.2628]], "relaxed_in": "r²SCAN", "starting_structure": "a calculated one from the Alexandria database"}, "ground_state": {"method": "r²SCAN", "program": "dft", "energy_above_hull_meV_per_atom": 19, "magnetic_order": "none"}, "notes_on_the_results": {"notes": ["With so small a gap the electrons are smeared by 0.15 eV, as a metal's are, which can put some of them across it.", "The band gap in r²SCAN is too small for Born charges, so the LO–TO splitting is left out near Γ, and the top of each band of modes may be too low. So may the highest frequency, and any gap between the bands may be too wide or not be real.", "The zone's boundary is listed only where a wave doubles the cell. The softest mode there has 77% of its kinetic energy on Al and 23% on Fe. Al moves furthest."]}, "run_times": {"this_property": ["r²SCAN single point (16 atoms, 384 k-points): 33 s on 4 vCPUs (AMD EPYC).", "r²SCAN single point, 36 runs: from 17 s (16 atoms, 384 k-points) to 1.7 min (32 atoms, 192 k-points) on 16 vCPUs (AMD EPYC), summing to 33 min.", "phonopy, phonon spectrum and thermal properties from given force constants (16 atoms): 2 s on 4 vCPUs (AMD EPYC).", "phonopy, phonon density of states from given force constants (16 atoms): 2 s on 4 vCPUs (AMD EPYC).", "phonopy, phonon dispersion from given force constants (16 atoms): 2 s on 4 vCPUs (AMD EPYC).", "Together these used 8.9 vCPU-hours."]}}